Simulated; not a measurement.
{"formula": "Ni2GaAl", "space_group": "P4/mmm", "property": "electric field gradients and quadrupole couplings", "method": {"name": "r²SCAN", "program": "our DFT code", "known_error": "In our tests on 74 crystals, 83 quadrupole couplings of various elements lay typically 10% from the measured ones, and within 25% four times in five, though small ones can be far off."}, "notes": ["The gradients are for atoms at rest. Vzz is the tensor's principal value of largest size. A coupling is the size of eQVzz/h, for the isotope's tabulated quadrupole moment Q (Stone, IAEA, INDC(NDS)-0833, 2021).", "The gradient at Ni is less sure than the known error says. In our repeats of gradients over 0.3 × 10²¹ V/m² that passed our other checks, our DFT code's and VASP's sizes differed by over a quarter at 17 of 48 sites of Ni and 12 of 44 of Ir, against 4% of all others."], "caution": "Some of these results are doubtful; see the notes after them.", "values": {"sites": {"Ni": {"Vzz_1e21_V_per_m2": -0.28, "asymmetry": 0.0, "isotope": "61Ni", "quadrupole_coupling_size_MHz": 1.1, "highest_NQR_line_MHz": 0.55}, "Ga": {"Vzz_1e21_V_per_m2": -1.25, "asymmetry": 0.0, "isotope": "69Ga", "quadrupole_coupling_size_MHz": 5.16, "highest_NQR_line_MHz": 2.58}, "Al": {"Vzz_1e21_V_per_m2": 0.42, "asymmetry": 0.0, "Vzz_axis": "along c", "isotope": "27Al", "quadrupole_coupling_size_MHz": 1.49, "highest_NQR_line_MHz": 0.448}}}, "structure": {"cell": {"a": 2.881, "c": 5.697}, "sites": [["Ni", "2g", 0, 0, 0.2508], ["Ga", "1c", 0.5, 0.5, 0], ["Al", "1d", 0.5, 0.5, 0.5]], "relaxed_in": "r²SCAN", "starting_structure": "a calculated one from the Alexandria database"}, "ground_state": {"method": "r²SCAN", "program": "our DFT code", "energy_above_hull_meV_per_atom": 17, "magnetic_order": "none"}, "notes_on_the_results": {"notes": ["By Löwdin's projections, Al's p orbital along the axis of Vzz holds 0.79 electrons, and the two across it 0.82 each on average. These counts move charge from anions to cations, so they compare only between sites with like neighbours, and to about 0.03 electron. In our tests an imbalance of under 0.2 electron followed the gradient poorly.", "At Ni and Ga, a coarser mesh of k-points may change the gradient by up to a quarter, or by 0.04 × 10²¹ V/m² where it is small."]}, "run_times": {"this_property": ["Our DFT code, r²SCAN single point with electric field gradients (4 atoms, 20,800 k-points): 16 s on 16 vCPUs (AMD EPYC).", "Our DFT code, r²SCAN single point with electric field gradients (4 atoms, 7,840 k-points): 18 s on 4 vCPUs (AMD EPYC).", "Our DFT code, r²SCAN single point (4 atoms, 4,096 k-points): 19 s on 4 vCPUs (AMD EPYC).", "Together these used 6.7 vCPU-minutes."]}}